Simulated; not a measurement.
{"formula": "VCrB4", "space_group": "P6/mmm", "property": "electric field gradients and quadrupole couplings", "method": {"name": "r²SCAN", "program": "dft", "known_error": "In our tests on 74 crystals, none a known magnet or with a U, 83 quadrupole couplings lay typically 10% from the measured ones, but small ones can be far off, and in four salts with nearly degenerate d orbitals Fe's Mössbauer splittings were mostly 1.6 to 3 times too large."}, "notes": ["The gradients are for atoms at rest. Vzz is the tensor's principal value of largest size. A coupling is the size of eQVzz/h, for the isotope's tabulated quadrupole moment Q (Stone, IAEA, INDC(NDS)-0833, 2021).", "The gradients are those of the magnetic state, whose order, uneven filling of the orbitals or slight distortion can give a site a gradient or an asymmetry that the structure's symmetry forbids. Where it makes a site's atoms differ, the largest is given. An NQR line leaves out the hyperfine field of that order, which would split it.", "The remaining notes are on the crystal's structure and ground state.", "r²SCAN can give a metal moments that are too large, or that the real one lacks, and can choose the wrong order."], "caution": "Some of these results are doubtful; see the notes after them.", "structure": {"cell": {"a": 2.981, "c": 6.129}, "sites": [["V", "1a", 0, 0, 0], ["Cr", "1b", 0, 0, 0.5], ["B", "4h", "1/3", "2/3", 0.2496]], "relaxed_in": "r²SCAN", "starting_structure": "a calculated one from the Materials Project"}, "values": {"sites": {"V": {"Vzz_1e21_V_per_m2": 0.48, "asymmetry": 0.0, "isotope": "51V", "quadrupole_coupling_size_MHz": 0.6, "highest_NQR_line_MHz": 0.129}, "Cr": {"Vzz_1e21_V_per_m2": 2.34, "asymmetry": 0.0, "isotope": "53Cr", "quadrupole_coupling_size_MHz": 8.49, "highest_NQR_line_MHz": 4.25}, "B": {"Vzz_1e21_V_per_m2": 0.43, "asymmetry": 0.0, "Vzz_axis": "along c", "isotope": "11B", "quadrupole_coupling_size_MHz": 0.423, "highest_NQR_line_MHz": 0.212}}}, "ground_state": {"method": "r²SCAN", "program": "dft", "energy_above_hull_meV_per_atom": 0, "magnetic_order": "antiferromagnetic"}, "notes_on_the_results": {"notes": ["By Löwdin's projections, B's p orbital along the axis of Vzz holds 0.90 electrons, and the two across it 0.88 each on average. These counts move charge from anions to cations, so they compare only between sites with like neighbours, and to about 0.03 electron. In our tests an imbalance of under 0.2 electron followed the gradient poorly.", "At V and Cr, a coarser mesh of k-points may change the gradient by up to a quarter, or by 0.04 × 10²¹ V/m² where it is small."]}, "run_times": {"this_property": ["r²SCAN single point with electric field gradients, 2 runs (12 atoms, spin-polarised): 13 s (1,156 k-points) and 19 s (2,646 k-points) on 16 vCPUs (AMD EPYC).", "r²SCAN single point (12 atoms, 1,156 k-points, spin-polarised): 13 s on 16 vCPUs (AMD EPYC).", "Together these used 12 vCPU-minutes."]}}